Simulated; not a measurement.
{"formula": "NiMoO4", "space_group": "C2/m", "property": "Bader charges", "method": {"name": "r²SCAN+U (U = 2.4 eV on Ni and 2.7 eV on Mo), with Bader's analysis of the density", "program": "our DFT code", "known_error": "In our tests on over 100 crystals, our DFT code's and VASP's mean charges of an element differed by 0.01 e in the median, and by about 0.3 e at most, in perchlorates, where our DFT code's match a calculation with all the electrons."}, "notes": ["Sites are numbered by element in the order of the structure's list, and are given only where an element's atoms differ by 0.05 e or more.", "A Bader charge is not an oxidation state: in a salt it's usually smaller, and in an alloy it also counts how the atoms share the space.", "Our own script averages the atoms' charges, and gives any maximum of the density on a bond between two like atoms of a non-metal or metalloid to those atoms.", "The remaining notes are on the crystal's structure and ground state.", "In our tests on oxides of divalent Mn or Ni, the gap in r²SCAN with a U was mostly too narrow, by up to 1.8 eV.", "r²SCAN+U can choose the wrong magnetic order, or give one to a crystal that really has none."], "caution": "The crystal's structure or ground state is in some doubt; see the notes after the results.", "values": {"mean_charges_e": {"Ni": 1.42, "Mo": 2.84, "O": -1.07}, "charges_of_unlike_sites_e": {"O1": -1.16, "O2": -1.21, "O3": -1.18, "O4": -0.95, "O5": -0.95}, "mean_basin_volumes_Å3": {"Ni": 8.6, "Mo": 9.3, "O": 13.6}}, "structure": {"cell": {"a": 9.611, "b": 8.793, "c": 7.65, "beta": 114.03}, "sites": [["Ni", "4g", 0, 0.1856, 0], ["Ni", "4i", 0.1852, 0, 0.3426], ["Mo", "4h", 0, 0.2188, 0.5], ["Mo", "4i", 0.2194, 0, 0.8619], ["O", "4i", 0.1503, 0, 0.0603], ["O", "4i", 0.1529, 0, 0.5888], ["O", "8j", 0.0011, 0.1513, 0.7368], ["O", "8j", 0.1559, 0.3381, 0.5793], ["O", "8j", 0.1613, 0.3443, 0.0783]], "relaxed_in": "r²SCAN+U (U = 2.4 eV on Ni and 2.7 eV on Mo)", "starting_structure": "a calculated one from the Materials Project"}, "ground_state": {"method": "r²SCAN+U", "program": "our DFT code", "energy_above_hull_meV_per_atom": 0, "magnetic_order": "ferromagnetic", "kind_of_order_is_decided_in_this_method": false}, "notes_on_the_results": {"notes": ["The basins leave out 2% of the cell, where the density is under 0.001 electrons per bohr³.", "The remaining notes are on the crystal's structure and ground state.", "The magnetic order is undecided, since the lowest states are too close to rank with confidence.", "The gap depends on the order: in r²SCAN+U and on the same k-points, another state, with opposed spins and no net moment, has a gap that is 0.14 eV wider."]}, "run_times": {"this_property": ["Our DFT code, r²SCAN+U single point with Bader charges (24 atoms, 144 k-points, spin-polarised): 35 s on 16 vCPUs (AMD EPYC)."]}}